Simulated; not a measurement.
{"material": "amorphous SiO₂/largely crystalline HfO₂ with an oxide layer of 75% Dy and 25% Rb", "family": "dipole layers between amorphous silica and largely crystalline hafnia", "design": {"dopant": "Rb", "codopant": "Dy", "share": 75}, "added_cations_1e14_per_cm2": {"Dy": 5.44, "Rb": 1.81}, "method": "Learned potentials made this structure. NEP89 quenched the two films, and PET-MAD relaxed them, and then, with every mass set to 25 u, melted the middle of the stack at 5000 K, held it at 3200 K for 4.5 ps, cooled it to 1400 K in 9 ps and then to 100 K, and relaxed it. r²SCAN in our DFT code at 500 eV (PAW, Γ point, dipole correction) then relaxed it for up to 12 steps, towards 0.12 eV/Å. Atoms tagged 0 stayed where the potentials put them, and those tagged 2 moved as one body. The undoped stacks' and crystalline oxides' values were calculated beforehand in our DFT code, with the same PAW files. A threshold shift is the vacuum step of a blank, which is the same stack with a layer of HfO₂, less this stack's. The learned potential is poor for open 4f shells, so it melted Y in place of Dy, and only the DFT relaxation tells the two apart. There Dy is trivalent, with its 4f electrons held in the core, so their levels are left out of the gap.", "check_against_measurements": "This method missed its check: for six elements, differences between mean shifts were 0.32 V off, where 0.25 was allowed and predicting no change gives 0.44. That supports a large change's direction, and not its size. The other quantities are unchecked. Measured with Dy alone, in other stacks: about −0.25 V from a 1 nm cap, of which an unknown share reached the interface (Van Elshocht et al., Journal of Vacuum Science and Technology B 27, 209, 2009). No measured shift was compared for Rb.", "limits": "There is no silicon channel, gate metal or fixed charge, and the layer was put at the interface by hand. The potentials have no explicit long-range electrostatics. PET-MAD's energies favour large dipoles more than r²SCAN's do, so it probably exaggerates differences between layers. The slab's free faces can set its gap. The melt's height is fixed by an assumed volume for each oxide, which the added thickness mostly repeats.", "note": "This is one small glass. Its step scatters from glass to glass by 0.6 to 1.2 V, depending on the layer, so only the mean of many is a prediction. A state's shares are as our DFT code divides it among the atoms, and another division would give other shares.", "caution": "Some of these results are doubtful; see the notes after them.", "zero_of_the_shifts": "The blank only adds HfO₂ to HfO₂, which should shift nothing, yet its vacuum step lies 0.26 ± 0.05 V from that of the stack with no layer, for an unknown cause. So the zero of these shifts is unsure by about that much, and those from the blank were mostly more negative than the measured ones.", "threshold_shift_of_all_cells_V": {"mean": -0.789, "standard_error": 0.092, "cells": 127, "mean_from_the_stack_with_no_layer": -0.521}, "r2SCAN": {"vacuum_step_hafnia_less_silica_eV": -1.988, "slab_gap_eV": 3.9, "highest_filled_state_shares": {"Si": 0.04, "O": 0.95, "Hf": 0.0, "Dy": 0.01, "Rb": 0.0}, "lowest_empty_state_shares": {"Si": 0.0, "O": 0.41, "Hf": 0.59, "Dy": 0.0, "Rb": 0.0}, "threshold_shift_V": -0.095, "largest_force_left_eV_per_angstrom": 0.118, "dopants": {"Dy": {"effective_coordination_number": 4.84, "oxygen_bond_angstrom": 2.228, "share_of_its_oxygens_on_Si": 0.54, "share_of_its_oxygens_on_Hf": 0.54}, "Rb": {"effective_coordination_number": 8.34, "oxygen_bond_angstrom": 3.121, "share_of_its_oxygens_on_Si": 0.83, "share_of_its_oxygens_on_Hf": 0.28}}, "Si_O_Si_bridges": 40, "oxygens_on_one_Si": 16, "O_O_bonds": 0}, "structure_from_the_learned_potentials": {"cell_angstrom": [10.5, 10.5, 29.0], "elements": "Si Si Si O O Si O Si O O O O O Si O Si O Si O O O Si O O Si O O O O O Si Si Si O Si Si O Si O O O O Si O Si O O O O O Si Si O O O Si Si O O O Si O O Si O O O O O O O O Hf O O O Hf O O O O O O O O O O O Hf Hf O O O O Hf O Hf Hf Hf Hf Hf O O O O Hf O Hf O Hf Hf O O O O Hf O O Hf O Hf Hf Hf O O Hf Hf O Hf Hf O O O O Hf O O O O O O O O O Dy O Dy O Rb O Dy Dy Dy O Rb O Dy O O O O O", "tags": "100000100111101010100010000011111100110000011010001111111110111101101000122212212212222111111221112121211212122211211122211221112212212111221221111111111111111111", "positions_angstrom": [[3.131, 5.168, 11.312], [4.351, 6.326, 8.727], [2.448, 8.462, 7.878], [2.838, 4.144, 6.038], [7.627, 9.33, 5.18], [5.653, 1.527, 7.627], [5.053, 0.865, 8.98], [7.677, 0.293, 5.874], [6.146, 0.677, 6.308], [3.287, 1.657, 12.792], [0.855, 6.37, 9.891], [3.948, 6.169, 10.287], [2.431, 9.56, 12.829], [7.079, 5.138, 5.98], [8.739, 1.427, 12.99], [1.261, 4.443, 6.288], [2.041, 4.274, 10.44], [0.442, 7.311, 6.228], [4.801, 9.161, 10.441], [1.574, 8.473, 6.494], [0.241, 3.421, 5.486], [9.214, 2.897, 5.803], [8.912, 2.859, 18.694], [8.537, 1.519, 5.144], [8.112, 7.9, 5.81], [5.745, 7.101, 8.568], [7.882, 7.853, 7.431], [10.353, 6.924, 7.679], [7.804, 4.261, 11.621], [9.471, 9.342, 12.328], [0.152, 7.606, 9.144], [8.821, 8.162, 11.429], [9.747, 2.269, 17.383], [9.873, 4.405, 10.134], [7.291, 6.694, 8.42], [4.309, 4.074, 6.716], [2.641, 6.058, 12.559], [5.601, 9.138, 14.625], [3.362, 9.729, 8.226], [4.557, 2.524, 7.028], [8.149, 4.062, 5.418], [8.451, 0.153, 7.292], [8.473, 1.536, 8.161], [9.456, 8.322, 9.934], [3.993, 10.306, 9.602], [7.405, 5.312, 7.572], [1.342, 8.665, 9.038], [3.285, 7.091, 7.792], [7.002, 2.208, 8.23], [9.685, 7.836, 5.376], [5.93, 9.335, 11.615], [8.732, 5.317, 10.893], [7.934, 6.23, 9.795], [4.175, 4.025, 11.849], [10.137, 10.453, 14.582], [9.915, 0.272, 13.012], [2.344, 0.489, 12.121], [8.868, 1.338, 9.687], [0.754, 0.932, 12.309], [4.376, 4.826, 8.151], [4.342, 2.896, 13.036], [9.672, 0.674, 17.379], [5.937, 2.573, 13.037], [0.822, 4.794, 9.499], [0.984, 4.418, 7.907], [2.852, 0.444, 10.556], [6.432, 0.316, 11.646], [9.368, 2.627, 7.401], [5.191, 8.85, 13.033], [7.318, 6.586, 5.246], [1.026, 5.926, 5.65], [5.529, 4.662, 5.79], [2.291, 9.932, 19.91], [3.888, 6.313, 22.034], [6.375, 1.066, 23.793], [3.888, 9.812, 22.036], [7.361, 2.299, 19.952], [6.417, 6.313, 21.836], [1.17, 6.309, 21.857], [5.049, 4.496, 20.246], [6.374, 4.564, 23.79], [3.575, 1.059, 23.854], [5.384, 1.222, 20.202], [8.814, 8.06, 23.856], [1.129, 4.559, 23.813], [6.375, 8.069, 23.786], [9.144, 2.806, 22.042], [0.73, 2.817, 17.676], [5.909, 9.733, 19.464], [2.493, 7.18, 17.15], [5.246, 8.011, 20.244], [0.009, 4.715, 20.206], [6.296, 2.916, 18.478], [6.416, 9.82, 21.832], [2.426, 6.31, 23.437], [1.048, 6.456, 18.344], [2.176, 6.121, 19.952], [0.498, 9.881, 16.27], [10.262, 1.058, 22.336], [9.555, 9.777, 19.111], [7.667, 9.811, 23.421], [1.4, 8.146, 15.724], [1.171, 9.811, 21.856], [7.787, 0.35, 19.596], [6.14, 5.762, 17.493], [2.426, 2.808, 23.436], [3.951, 9.988, 18.746], [10.259, 4.557, 22.339], [1.072, 9.647, 18.425], [7.667, 6.31, 23.423], [2.426, 9.81, 23.437], [9.144, 9.808, 22.04], [10.004, 8.067, 20.194], [2.581, 1.538, 19.856], [6.419, 2.809, 21.834], [0.945, 2.827, 19.682], [3.958, 2.548, 17.449], [9.391, 8.729, 17.409], [7.667, 2.807, 23.423], [3.574, 8.06, 23.853], [5.006, 4.562, 22.317], [7.608, 4.24, 17.41], [5.939, 6.209, 19.513], [1.172, 2.804, 21.854], [3.89, 2.811, 22.038], [9.29, 6.278, 19.276], [4.158, 2.784, 19.387], [7.584, 7.534, 19.194], [5.005, 8.064, 22.315], [5.007, 1.062, 22.316], [2.508, 8.031, 20.302], [1.13, 8.061, 23.814], [8.813, 4.557, 23.854], [3.758, 6.367, 18.584], [10.26, 8.06, 22.339], [7.697, 4.957, 19.59], [10.443, 0.999, 20.194], [8.885, 5.823, 17.361], [1.131, 1.062, 23.814], [8.817, 1.056, 23.855], [2.559, 4.083, 19.657], [9.144, 6.31, 22.044], [3.573, 4.562, 23.852], [6.527, 3.764, 15.748], [4.484, 4.371, 16.313], [4.205, 8.736, 15.433], [4.136, 0.323, 16.663], [2.128, 0.39, 16.118], [1.101, 3.466, 14.402], [9.169, 6.597, 11.902], [7.533, 2.075, 11.179], [7.23, 1.943, 14.644], [7.518, 7.782, 16.913], [6.245, 9.484, 17.585], [6.229, 5.877, 13.111], [7.192, 8.291, 11.433], [2.737, 7.805, 13.891], [3.021, 5.971, 15.788], [3.918, 3.524, 14.456], [8.911, 2.914, 16.157], [6.822, 8.15, 14.92], [5.847, 0.228, 15.012]]}, "structure_after_r2SCAN": {"cell_angstrom": [10.5, 10.5, 29.0], "elements": "Si Si Si O O Si O Si O O O O O Si O Si O Si O O O Si O O Si O O O O O Si Si Si O Si Si O Si O O O O Si O Si O O O O O Si Si O O O Si Si O O O Si O O Si O O O O O O O O Hf O O O Hf O O O O O O O O O O O Hf Hf O O O O Hf O Hf Hf Hf Hf Hf O O O O Hf O Hf O Hf Hf O O O O Hf O O Hf O Hf Hf Hf O O Hf Hf O Hf Hf O O O O Hf O O O O O O O O O Dy O Dy O Rb O Dy Dy Dy O Rb O Dy O O O O O", "tags": "100000100111101010100010000011111100110000011010001111111110111101101000122212212212222111111221112121211212122211211122211221112212212111221221111111111111111111", "positions_angstrom": [[3.156, 5.069, 11.248], [4.351, 6.326, 8.727], [2.448, 8.462, 7.878], [2.838, 4.144, 6.038], [7.627, 9.33, 5.18], [5.653, 1.527, 7.627], [5.094, 0.841, 8.983], [7.677, 0.293, 5.874], [6.146, 0.677, 6.308], [3.327, 1.637, 12.766], [0.874, 6.342, 9.894], [3.959, 6.141, 10.287], [2.477, 9.544, 12.717], [7.079, 5.138, 5.98], [8.779, 1.417, 12.789], [1.261, 4.443, 6.288], [2.066, 4.197, 10.376], [0.442, 7.311, 6.228], [4.768, 9.136, 10.449], [1.574, 8.473, 6.494], [0.241, 3.421, 5.486], [9.214, 2.897, 5.803], [9.471, 2.767, 18.375], [8.537, 1.519, 5.144], [8.112, 7.9, 5.81], [5.745, 7.101, 8.568], [7.882, 7.853, 7.431], [10.353, 6.924, 7.679], [7.796, 4.202, 11.573], [9.449, 9.323, 12.185], [0.171, 7.574, 9.14], [8.784, 8.107, 11.364], [10.228, 2.169, 17.034], [9.885, 4.383, 10.129], [7.291, 6.694, 8.42], [4.309, 4.074, 6.716], [2.607, 5.914, 12.49], [5.744, 9.102, 14.62], [3.362, 9.729, 8.226], [4.557, 2.524, 7.028], [8.149, 4.062, 5.418], [8.451, 0.153, 7.292], [8.473, 1.536, 8.161], [9.424, 8.253, 9.876], [4.005, 10.303, 9.59], [7.405, 5.312, 7.572], [1.355, 8.641, 9.054], [3.285, 7.091, 7.792], [7.002, 2.208, 8.23], [9.685, 7.836, 5.376], [5.915, 9.28, 11.609], [8.724, 5.273, 10.871], [7.914, 6.188, 9.79], [4.226, 3.95, 11.778], [10.106, 10.37, 14.396], [9.927, 0.247, 12.835], [2.379, 0.489, 12.064], [8.886, 1.304, 9.671], [0.79, 0.913, 12.203], [4.376, 4.826, 8.151], [4.424, 2.844, 12.986], [10.15, 0.579, 17.103], [6.002, 2.485, 12.941], [0.829, 4.766, 9.491], [0.984, 4.418, 7.907], [2.883, 0.498, 10.506], [6.444, 0.246, 11.658], [9.368, 2.627, 7.401], [5.179, 8.781, 13.049], [7.318, 6.586, 5.246], [1.026, 5.926, 5.65], [5.529, 4.662, 5.79], [2.777, 9.882, 19.496], [4.477, 6.246, 21.647], [6.964, 1.0, 23.406], [4.477, 9.746, 21.648], [7.9, 2.251, 19.574], [7.006, 6.246, 21.449], [1.759, 6.242, 21.47], [5.636, 4.461, 19.868], [6.963, 4.497, 23.403], [4.164, 0.992, 23.467], [5.913, 1.187, 19.836], [9.404, 7.994, 23.469], [1.718, 4.493, 23.426], [6.964, 8.002, 23.399], [9.733, 2.739, 21.655], [1.217, 2.743, 17.277], [6.387, 9.715, 19.062], [3.152, 7.408, 16.766], [5.844, 7.954, 19.843], [0.575, 4.65, 19.806], [6.82, 2.842, 18.094], [7.006, 9.753, 21.445], [3.016, 6.243, 23.05], [1.6, 6.495, 17.962], [2.737, 6.088, 19.501], [0.796, 9.77, 15.861], [10.851, 0.991, 21.949], [10.052, 9.701, 18.777], [8.257, 9.744, 23.034], [1.746, 8.044, 15.39], [1.76, 9.744, 21.469], [8.318, 0.299, 19.264], [6.724, 5.769, 17.161], [3.015, 2.742, 23.049], [4.456, 9.979, 18.297], [10.848, 4.491, 21.952], [1.649, 9.567, 17.954], [8.256, 6.244, 23.036], [3.015, 9.743, 23.05], [9.733, 9.742, 21.653], [10.638, 8.015, 19.826], [3.129, 1.481, 19.444], [7.008, 2.742, 21.447], [1.491, 2.77, 19.281], [4.38, 2.65, 17.169], [9.915, 8.611, 17.101], [8.256, 2.74, 23.036], [4.164, 7.993, 23.466], [5.595, 4.496, 21.93], [8.122, 4.187, 17.05], [6.611, 6.164, 19.181], [1.761, 2.737, 21.467], [4.479, 2.744, 21.651], [9.96, 6.224, 18.815], [4.704, 2.766, 19.085], [8.256, 7.398, 18.851], [5.594, 7.997, 21.928], [5.596, 0.996, 21.929], [3.138, 7.995, 19.854], [1.72, 7.995, 23.427], [9.402, 4.49, 23.467], [4.273, 6.242, 18.097], [10.849, 7.994, 21.952], [8.294, 4.857, 19.185], [11.061, 0.874, 19.801], [9.459, 5.707, 16.936], [1.72, 0.995, 23.426], [9.406, 0.99, 23.468], [3.095, 4.031, 19.337], [9.734, 6.243, 21.657], [4.163, 4.495, 23.464], [6.909, 3.81, 15.443], [4.909, 4.527, 16.128], [4.398, 8.797, 15.543], [4.177, 0.595, 16.319], [2.263, 0.488, 15.581], [1.253, 3.502, 14.13], [9.142, 6.561, 11.878], [7.457, 2.042, 11.06], [7.408, 1.883, 14.477], [8.059, 7.647, 16.542], [6.946, 9.319, 17.311], [6.246, 5.803, 13.031], [7.152, 8.222, 11.391], [3.008, 7.724, 13.595], [3.716, 6.225, 15.367], [4.1, 3.478, 14.425], [9.302, 2.78, 15.848], [6.963, 8.09, 14.736], [5.981, 0.205, 14.899]]}, "notes_on_the_results": {"known_limit": "Where our DFT code holds a lanthanide's 4f shell in the core, it uses pslibrary's PAW files with an added f projector. That projector was set by agreement with VASP, so a repeat in VASP isn't wholly independent. "}, "run_times": ["melt and quench of 2 cells with the learned potential PET-MAD, 64 runs (162 atoms): 2,013 to 7,165 s each on 4 vCPUs (AMD EPYC, Intel Xeon).", "r²SCAN relaxation in our DFT code, 127 runs (162 atoms): 134 to 1,082 s each on 16 vCPUs (AMD EPYC, Intel Xeon).", "HSE06 single point in our DFT code, 4 runs (162 atoms): 441 to 840 s each on 16 vCPUs (AMD EPYC, Intel Xeon)."]}